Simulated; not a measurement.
{"fragment": "cyclo[C(CH3)CH2CH2CH2CH2CH]", "formula": "C7H12", "face": "Mo(110)", "about": "Part of a network of reactions for the thermal atomic layer deposition of Mo on itself. The slab was cut from the crystal at rev-vdW-DF2's lattice (a = 3.149 Å), and is 6.7 Å thick, with its lowest 50% of atoms held. In rev-vdW-DF2's tests of this slab with Cl, CO and an adatom, a finer k-mesh than the energies' moved an energy of adsorption by up to 0.03 eV (1.5%), a wider cell (where the site was the same) by 0.02 eV (0.8%), and more held layers by 0.02 eV (0.9%), where the percentages are of those energies' mean size. ", "method": "Plane-wave PAW DFT. rev-vdW-DF2 made the structures and vibrations, from starts that learned potentials proposed, and r²SCAN+rVV10, optB88-vdW and RPBE are single points on those structures. optB88-vdW is close kin to rev-vdW-DF2, so their agreement shows little, and RPBE has no dispersion, so it binds large fragments too weakly. A star marks what is adsorbed. Each fragment is alone in its cell on a clean face, where a film that grows is crowded and rough. Energies are electronic, with no zero-point energy unless they say so. The slab is Mo64, with its lowest 32 atoms held, in a cell of 1.12 nm² by 25 Å, with a dipole correction. Its k-mesh is 2×2 shifted for structures and 3×3 for energies, which are extrapolated from a Gaussian smearing of 0.2 eV. Each energy had a search for lower electronic states. rev-vdW-DF2's also tested for a magnet, and the other methods have spin only where it found one. Free molecules and solids were relaxed in rev-vdW-DF2 too, in cells and meshes of their own, and each method has one cutoff for them and the slab. Atoms count as bonded within 1.22 times the sum of their covalent radii plus 0.1 Å, and hollows of different stacking aren't told apart. Wavenumbers are with the slab held still, so by the reduced mass the stretch of a bond to one of its atoms is too low, by up to about half where that atom is much the lighter.", "search": "The learned potential PET-MAD relaxed 112 starts, which were made by docking it at random sites. It then tried 96 changes to the lowest. Another learned potential relaxed 144 more starts. DFT relaxed 5 of the proposed structures.", "known_errors": ["Against 9 binding energies of H, O and small molecules on Ru, Rh and Ir, derived from measurements, the mean absolute error was 0.33 eV (29% of the mean size) in rev-vdW-DF2, 0.49 (43%) in r²SCAN+rVV10, 0.33 (29%) in optB88-vdW and 0.29 (25%) in RPBE. In rev-vdW-DF2, all of them were too strong. RPBE's error is mostly that of NH₃ and two alkanes, which it binds too weakly or not at all. In rev-vdW-DF2, 7 differences between them of over 0.2 eV (0.61 on average) were 25% off, and 100% had the right sign. So rev-vdW-DF2 missed our pass mark (0.2 eV and 25%, with differences under 50% off and 85% right in sign). Trends between faces are barely tested. No measured case had a halogen, a precursor or a large ligand, or was on Mo or a compound.", "A random 75 early fragments were searched again, about three times as hard and from another seed. In rev-vdW-DF2 that found a state over 0.1 eV lower (3% of a mean formation energy) in 6 of them, by at most 0.8 eV. The larger ones among them had had about 50 to 65 starts on PET-MAD, where later ones have 112."], "first_starts_that_became_something_else_on_PET-MAD": {"cyclo[C(CH3)CCH2CH2CH2CH2]* + H*": 1}, "adsorption_energy_eV": {"reaction": "cyclo[C(CH3)CH2CH2CH2CH2CH](g) → cyclo[C(CH3)CH2CH2CH2CH2CH]*", "rev-vdW-DF2": -1.53, "r²SCAN+rVV10": -1.78, "optB88-vdW": -1.42, "RPBE": 0.19, "range": "1.97 eV, 160% of their mean size (0.36 eV without RPBE)", "signs": "differ, but only by RPBE's"}, "formation_energy_eV": {"reaction": "7 CH4(g) → cyclo[C(CH3)CH2CH2CH2CH2CH]* + 8 H2(g)", "rev-vdW-DF2": 4.16, "r²SCAN+rVV10": 4.67, "optB88-vdW": 4.25, "RPBE": 6.86, "range": "2.70 eV, 54% of their mean size (0.51 eV without RPBE)", "signs": "agree"}, "desorption": {"about": "Whole, by detailed balance with an ideal gas, assuming that every collision sticks with no barrier, on 15 sites a nm². It may react sooner. The adsorbate's atoms vibrate harmonically on a rigid slab, with imaginary modes and those under 50 cm⁻¹ raised to that, which understates the entropy of what is loosely bound.", "°C": [200, 300, 400], "rev-vdW-DF2_zero_point_change_on_adsorbing_eV": -0.11, "free_energy_of_adsorption_at_10_Pa_eV": {"rev-vdW-DF2": [-0.21, 0.09, 0.38], "r²SCAN+rVV10": [-0.46, -0.17, 0.12], "optB88-vdW": [-0.11, 0.19, 0.48]}, "log10_rate_constant_per_s": {"rev-vdW-DF2": [1.7, 4.6, 6.7], "r²SCAN+rVV10": [-1.0, 2.4, 4.8], "optB88-vdW": [2.8, 5.5, 7.4], "range": [3.8, 3.1, 2.6]}, "unbound_at_this_structure_or_too_weakly_bound_for_a_rate_in": ["RPBE"]}, "in_rev-vdW-DF2": {"bonded": "H to 1 Mo (×3); C to 1 Mo (×2); C to 3 Mo", "bonds_to_the_slab_Å": {"H4–Mo(s)": [2.13], "C5–Mo(s)": [2.21], "C6–Mo(s)": [2.36, 2.46, 2.55], "H7–Mo(s)": [2.1], "C8–Mo(s)": [2.49], "H10–Mo(s)": [1.94]}, "own_bonds_Å": {"C1–C5": 1.52, "C5–C6": 1.51, "C6–H7": 1.15, "C6–C8": 1.52, "C8–H10": 1.19, "C8–C11": 1.54, "C11–C14": 1.52, "C5–C17": 1.54, "C14–C17": 1.52}, "bader_charge_e": -0.7, "bader_charges_e": {"C1": -0.01, "C5": -0.2, "C6": -0.36, "C8": -0.04, "C11": 0.05, "C14": 0.05, "C17": 0.04}, "work_function_eV": {"clean": 4.84, "with_it": 3.87}, "d_band_centre_of_the_bonded_atoms_when_clean_eV": -0.21, "largest_move_of_a_slab_atom_Å": 0.13, "wavenumbers_cm-1": "74 78 107 155 177 216 260 287 326 341 404 440 454 502 582 685 743 828 836 855 911 949 985 1015 1036 1055 1072 1082 1135 1156 1168 1205 1233 1243 1264 1302 1311 1318 1327 1373 1377 1414 1429 1483 1601 2015 2444 2615 2720 2844 2854 2917 2936 2963 2972 2974 2990", "poses_and_their_eV_above_it_on_the_structures_mesh": [["H to 1 Mo (×3); C to 1 Mo (×2); C to 3 Mo", 0.0], ["H to 1 Mo (×3); C to 1 Mo (×2); C to 3 Mo", 0.05], ["C to 1 Mo (×2); C to 2 Mo; H to 1 Mo (×2)", 0.06], ["C to 1 Mo (×3); H to 1 Mo (×3); C to 3 Mo", 0.13], ["C to 2 Mo (×2); C to 1 Mo (×2); H to 1 Mo (×2)", 0.24]], "structure_Å": "C1 0.00 0.00 2.73; H2 -0.36 -0.34 3.73; H3 1.08 0.20 2.81; H4 -0.16 -0.93 2.12; C5 -0.77 1.22 2.26; C6 -2.21 0.91 1.90; H7 -2.39 -0.21 2.04; C8 -3.35 1.67 2.56; H9 -4.09 0.95 2.95; H10 -4.04 2.32 1.85; C11 -2.96 2.70 3.63; H12 -3.78 3.43 3.75; H13 -2.85 2.18 4.59; C14 -1.65 3.40 3.31; H15 -1.75 3.96 2.34; H16 -1.43 4.18 4.06; C17 -0.53 2.38 3.24; H18 -0.41 1.96 4.26; H19 0.44 2.87 3.00; Mo(s) 0.25 -0.81 0.03; Mo(s) -0.74 1.77 0.12; Mo(s) -3.43 1.80 0.08; Mo(s) -2.55 -0.78 0.02"}, "run_times": ["a search for a fragment's poses with the learned potential PET-MAD (83 atoms): 626 s on 16 vCPUs (AMD EPYC).", "relaxations with a learned potential, and not DFT (83 atoms): 23 s on one shared H100.", "rev-vdW-DF2 relaxation of a slab, 6 runs (64 to 83 atoms): 29 to 415 s each on 16 vCPUs (AMD EPYC).", "rev-vdW-DF2 single point on a slab, with a search for lower electronic states, 3 runs (64 to 83 atoms): 20 to 497 s each on 16 vCPUs (AMD EPYC).", "r²SCAN+rVV10 single point on a slab, with a search for lower electronic states, 2 runs (64 to 83 atoms): 166 to 289 s each on 16 vCPUs (AMD EPYC).", "optB88-vdW single point on a slab, with a search for lower electronic states, 2 runs (64 to 83 atoms): 41 to 85 s each on 16 vCPUs (AMD EPYC).", "RPBE single point on a slab, with a search for lower electronic states, 2 runs (64 to 83 atoms): 45 to 54 s each on 16 vCPUs (AMD EPYC).", "rev-vdW-DF2 force constants of an adsorbate by finite differences in the DFT code, 4 runs (83 atoms): 678 to 704 s each on 16 vCPUs (AMD EPYC)."]}